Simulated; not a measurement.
{"material": "MoSi₂ on GaN(0001)", "family": "contacts to nitride semiconductors", "design": {"semiconductor": "GaN", "face": "(0001)", "contact": "MoSi2"}, "name": "MoSi₂ on GaN(0001)", "semiconductor": "GaN", "semiconductor_face": "(0001)", "contact": "MoSi2", "contact_structure": "MoSi₂ type", "contact_space_group": "I4/mmm", "spin": "none, so any magnetic order is left out", "terminating_element": null, "segregated_element": null, "method": "Periodic cells of alternating semiconductor and contact, each with two interfaces and its own orientation of the contact, which takes the strain. The learned potential PET-MAD chose each cell's endings and arrangement. Our DFT code then relaxed all but the semiconductor's middle in r²SCAN (PAW, 480 eV). A barrier joins r²SCAN's Fermi level to the bulk's HSE06 band edges through the electrostatic potential in that middle, with spin–orbit coupling in the valence edge. It is the named face's, and the interface energy is the mean of that face's and the opposite one's. The interface energy is against the bulk semiconductor and the strained contact, whose strain energy is the learned potential's, at the chemical potentials given, and against the pure element for any added atoms. A relaxation has settled once its forces are under 0.12 eV/Å and the next step promises under 0.03 eV, or once they are under 0.35 eV/Å and two steps have gained under 0.03 eV.", "check_against_measurements": {"summary": "This method failed its comparison with measurements on such contacts. Against published electron barriers of 13 contacts on GaN and AlN, it was 1.16 eV off (root mean square), though studies of n-type and p-type layers differ by more than that among themselves. Within one study, the difference between two contacts was 1.00 eV off, which is worse than the 0.42 eV of predicting none. AlGaN₂, BN, most compounds and interface energies are unchecked. That comparison came before the search was made to favour stoichiometric faces, and a rerun of most of its cases was still worse than predicting none. The calculated gaps of GaN and AlN are 3.15 and 5.61 eV, against a measured 3.43 (Liu et al., MRS Proceedings) and 6.02 (Physical Review B 82, 075208, 2010). So these values are this method's, and aren't known to be a real contact's.", "properties": {}}, "notes": ["with one cell, the barrier is that of the arrangement found, and another search could give a different one", "on this polar face the barrier is rough, as the potential's slope in the semiconductor's middle is followed in a straight line to the face", "every interface is clean and at 0 K; the search lets the outer 3 to 4 Å of each crystal mix, which for a reactive metal can take up most or all of the contact, as that may be only 11 Å thick", "the search is short and can miss the lowest arrangement, and the barriers have no image lowering or band bending", "the k-mesh is shifted to leave out the zone's centre, so states at a band's very edge aren't sampled; a negative barrier means that the Fermi level lies in the band, and its size is rough", "VASP supplied the band edges' small steps from the k-mesh to the true extrema, and the spin–orbit shift", "the search could add or remove outer atoms, so the element that meets the contact needn't be the one that usually ends this face"], "caution": "Some of these results are doubtful; see the notes after them.", "electron_barrier_eV": 1.17, "hole_barrier_eV": 1.98, "hse06_band_gap_eV": 3.15, "interface_energy_J_per_m2": 1.93, "values_are": "means over the cells", "cells_without_a_result": 0, "barrier_standard_error_eV": 0.27, "barrier_standard_error_is": "from the 0.27 eV by which such a contact's cells usually scatter", "chemical_potentials_against_the_elements_eV": {"Ga": -0.65, "N": -0.65, "Mo": -0.71, "Si": -0.35}, "cells": [{"contact_face": "(101)", "contact_strains_percent": [6.5, -2.2], "area_angstrom2": 70.4, "formula": "Ga64Mo20N72Si45", "electron_barrier_eV": 1.17, "hole_barrier_eV": 1.98, "interface_energy_J_per_m2": 1.93, "rough_electron_barrier_at_the_opposite_face_eV": -0.28, "k_mesh": [4, 2, 1], "largest_force_eV_per_angstrom": 0.178, "relaxation_settled": true, "thickest_mixed_layer_angstrom": 0.6, "contact_atoms": 65, "contact_atoms_over_3.6_angstrom_from_the_semiconductors": 33, "structure_from_the_learned_potential": {"lattice_angstrom": [[6.377, 0.0, 0.0], [0.0, 11.045, 0.0], [2.541, -1.222, 34.947]], "species": ["Si", "Si", "Si", "Si", "Si", "Mo", "Mo", "Mo", "Mo", "Mo", "Si", "N", "Si", "Si", "Si", "Si", "Si", "Si", "Si", "Si", "N", "N", "N", "N", "N", "N", "N", "N", "Ga", "Ga", "Ga", "Ga", "Ga", "Ga", "Ga", "Ga", "N", "N", "N", "N", "N", "N", "N", "N", "Ga", "Ga", "Ga", "Ga", "Ga", "Ga", "Ga", "Ga", "N", "N", "N", "N", "N", "N", "N", "N", "Ga", "Ga", "Ga", "Ga", "Ga", "Ga", "Ga", "Ga", "N", "N", "N", "N", "N", "N", "N", "N", "Ga", "Ga", "Ga", "Ga", "Ga", "Ga", "Ga", "Ga", "N", "N", "N", "N", "N", "N", "N", "N", "Ga", "Ga", "Ga", "Ga", "Ga", "Ga", "Ga", "Ga", "N", "N", "N", "N", "N", "N", "N", "N", "Ga", "Ga", "Ga", "Ga", "Ga", "Ga", "Ga", "Ga", "N", "N", "N", "N", "N", "N", "N", "N", "Ga", "Ga", "Ga", "Ga", "Ga", "Ga", "Ga", "Ga", "N", "N", "N", "N", "N", "N", "N", "Ga", "Ga", "Ga", "Ga", "Ga", "Ga", "Ga", "Ga", "N", "N", "N", "N", "N", "N", "Si", "N", "N", "Si", "Si", "Si", "Si", "Si", "Mo", "Mo", "Mo", "Mo", "Mo", "Si", "Si", "Si", "Si", "Si", "Si", "Si", "Si", "Si", "Si", "Mo", "Mo", "Mo", "Mo", "Mo", "Si", "Si", "Si", "Si", "Si", "Si", "Si", "Si", "Si", "Si", "Mo", "Mo", "Mo", "Mo", "Mo", "Si", "Si", "Si", "Si", "Si"], "cartesian_positions_angstrom": [[2.662, 8.558, -15.33], [0.066, 10.742, -15.315], [5.161, 6.357, -15.159], [1.359, 4.167, -15.156], [3.916, 1.954, -15.128], [2.767, 6.194, -14.324], [0.258, 8.247, -14.352], [4.138, 10.427, -14.334], [1.516, 1.483, -14.215], [5.348, 3.949, -14.167], [1.766, 10.097, -13.578], [1.076, 6.713, -13.001], [4.405, 8.273, -12.835], [6.004, 0.394, -12.754], [0.231, 5.289, -12.508], [3.343, 4.777, -12.449], [3.305, 0.695, -12.446], [1.663, 3.092, -12.371], [1.955, 8.066, -12.405], [4.586, 2.633, -12.27], [6.289, 0.027, -10.919], [4.764, 8.273, -10.919], [3.276, 5.423, -10.723], [3.142, 0.114, -10.747], [0.035, 5.508, -10.73], [1.653, 8.252, -10.687], [1.559, 2.773, -10.611], [4.809, 2.786, -10.52], [1.552, 10.16, -10.188], [4.735, 10.116, -10.182], [6.362, 7.383, -10.144], [3.276, 7.296, -10.065], [0.004, 1.796, -10.0], [1.634, 4.625, -9.958], [4.865, 4.61, -9.941], [3.168, 1.888, -9.906], [1.576, 10.136, -8.219], [4.769, 10.119, -8.217], [6.37, 7.371, -8.189], [3.209, 7.347, -8.145], [0.007, 1.821, -8.078], [1.608, 4.616, -8.053], [4.812, 4.614, -8.038], [3.184, 1.849, -8.019], [1.596, 8.294, -7.521], [3.176, 11.02, -7.478], [4.791, 8.294, -7.485], [6.366, 11.017, -7.474], [0.017, 5.561, -7.421], [4.8, 2.759, -7.405], [3.208, 5.533, -7.409], [1.582, 2.764, -7.398], [-0.004, -0.014, -5.536], [3.185, 11.031, -5.538], [1.589, 2.763, -5.482], [6.385, 5.539, -5.499], [4.788, 2.76, -5.486], [3.194, 5.529, -5.492], [1.597, 8.287, -5.567], [4.786, 8.288, -5.546], [4.78, 10.122, -4.862], [1.593, 10.117, -4.868], [6.377, 1.828, -4.851], [4.792, 4.607, -4.849], [3.189, 1.831, -4.857], [1.598, 4.608, -4.847], [6.383, 7.38, -4.863], [3.189, 7.377, -4.866], [4.783, 10.125, -2.917], [1.594, 10.125, -2.917], [6.377, 1.841, -2.917], [4.783, 4.602, -2.917], [3.188, 1.841, -2.917], [1.594, 4.602, -2.917], [6.377, 7.363, -2.917], [3.188, 7.363, -2.917], [0.0, 0.0, -2.277], [3.188, 11.045, -2.277], [1.594, 2.761, -2.277], [6.377, 5.522, -2.277], [4.783, 2.761, -2.277], [3.188, 5.522, -2.277], [1.594, 8.284, -2.277], [4.783, 8.284, -2.277], [0.0, 0.0, -0.32], [3.188, 11.045, -0.32], [1.594, 2.761, -0.32], [6.377, 5.522, -0.32], [4.783, 2.761, -0.32], [3.188, 5.522, -0.32], [1.594, 8.284, -0.32], [4.783, 8.284, -0.32], [4.783, 10.125, 0.32], [1.594, 10.125, 0.32], [6.377, 1.841, 0.32], [4.783, 4.602, 0.32], [3.188, 1.841, 0.32], [1.594, 4.602, 0.32], [6.377, 7.363, 0.32], [3.188, 7.363, 0.32], [4.783, 10.125, 2.277], [1.594, 10.125, 2.277], [6.377, 1.841, 2.277], [4.783, 4.602, 2.277], [3.188, 1.841, 2.277], [1.594, 4.602, 2.277], [6.377, 7.363, 2.277], [3.188, 7.363, 2.277], [0.0, 0.0, 2.917], [3.188, 11.045, 2.917], [1.594, 2.761, 2.917], [6.377, 5.522, 2.917], [4.783, 2.761, 2.917], [3.188, 5.522, 2.917], [1.594, 8.284, 2.917], [4.783, 8.284, 2.917], [0.001, -0.004, 4.907], [3.193, 11.067, 4.886], [1.596, 2.736, 4.891], [6.381, 5.525, 4.921], [4.775, 2.74, 4.954], [3.183, 5.517, 4.905], [1.596, 8.3, 4.877], [4.769, 8.294, 4.869], [4.764, 10.136, 5.518], [1.621, 10.146, 5.532], [6.399, 1.817, 5.552], [4.78, 4.588, 5.256], [3.157, 1.816, 5.598], [1.601, 4.551, 5.5], [6.371, 7.417, 5.472], [3.182, 7.389, 5.493], [6.354, 7.404, 7.417], [3.171, 7.349, 7.427], [1.593, 4.542, 7.425], [4.742, 10.118, 7.473], [1.66, 10.151, 7.509], [0.024, 1.794, 7.539], [3.139, 1.822, 7.603], [4.788, 2.584, 8.16], [0.067, 5.576, 7.938], [1.573, 8.31, 8.079], [3.122, 5.534, 8.071], [0.001, 10.948, 8.073], [4.753, 8.3, 8.089], [3.236, -0.013, 8.342], [1.557, 2.755, 8.333], [4.769, 4.507, 8.213], [0.098, 5.646, 9.851], [2.757, 5.86, 9.927], [1.759, 8.577, 10.002], [6.273, 10.765, 9.983], [4.614, 8.081, 10.02], [5.104, 4.513, 10.152], [1.49, 3.117, 10.219], [3.668, 0.322, 10.292], [3.041, 7.504, 10.52], [1.511, 4.795, 10.583], [5.249, 1.019, 10.64], [5.633, 6.891, 10.838], [1.134, 9.984, 10.925], [4.983, 9.827, 11.787], [6.201, 3.064, 11.852], [2.416, 0.937, 11.904], [3.708, 5.491, 12.004], [1.126, 7.738, 12.158], [3.841, 2.907, 12.8], [0.057, 0.68, 12.87], [2.632, 9.563, 12.917], [1.307, 5.127, 12.933], [5.133, 7.307, 13.099], [4.057, 0.386, 13.769], [5.355, 4.696, 13.812], [1.52, 2.567, 13.788], [0.211, 9.277, 13.864], [2.771, 7.012, 13.935], [5.518, 2.25, 14.828], [1.696, 0.068, 14.854], [0.412, 6.667, 14.884], [2.962, 4.473, 14.816], [4.253, 8.924, 14.866], [0.603, 4.153, 15.826], [3.147, 1.975, 15.831], [1.866, 8.626, 15.832], [4.438, 6.359, 15.837], [5.696, 10.836, 15.83], [2.066, 6.026, 16.794], [4.615, 3.814, 16.806], [3.323, 10.503, 16.814], [5.893, 8.272, 16.792], [0.779, 1.64, 16.824], [4.788, 1.338, 17.829], [0.964, 10.189, 17.775], [6.076, 5.732, 17.747], [2.24, 3.531, 17.76], [3.523, 7.956, 17.733], [6.237, 3.271, 18.852], [2.402, 1.084, 18.877], [1.17, 7.613, 18.727], [3.672, 5.43, 18.734], [5.01, 9.875, 18.72]]}, "structure_relaxed_in_r2scan": {"lattice_angstrom": [[6.377, 0.0, 0.0], [0.0, 11.045, 0.0], [2.581, -1.391, 34.919]], "species": ["Si", "Si", "Si", "Si", "Si", "Mo", "Mo", "Mo", "Mo", "Mo", "Si", "N", "Si", "Si", "Si", "Si", "Si", "Si", "Si", "Si", "N", "N", "N", "N", "N", "N", "N", "N", "Ga", "Ga", "Ga", "Ga", "Ga", "Ga", "Ga", "Ga", "N", "N", "N", "N", "N", "N", "N", "N", "Ga", "Ga", "Ga", "Ga", "Ga", "Ga", "Ga", "Ga", "N", "N", "N", "N", "N", "N", "N", "N", "Ga", "Ga", "Ga", "Ga", "Ga", "Ga", "Ga", "Ga", "N", "N", "N", "N", "N", "N", "N", "N", "Ga", "Ga", "Ga", "Ga", "Ga", "Ga", "Ga", "Ga", "N", "N", "N", "N", "N", "N", "N", "N", "Ga", "Ga", "Ga", "Ga", "Ga", "Ga", "Ga", "Ga", "N", "N", "N", "N", "N", "N", "N", "N", "Ga", "Ga", "Ga", "Ga", "Ga", "Ga", "Ga", "Ga", "N", "N", "N", "N", "N", "N", "N", "N", "Ga", "Ga", "Ga", "Ga", "Ga", "Ga", "Ga", "Ga", "N", "N", "N", "N", "N", "N", "N", "Ga", "Ga", "Ga", "Ga", "Ga", "Ga", "Ga", "Ga", "N", "N", "N", "N", "N", "N", "Si", "N", "N", "Si", "Si", "Si", "Si", "Si", "Mo", "Mo", "Mo", "Mo", "Mo", "Si", "Si", "Si", "Si", "Si", "Si", "Si", "Si", "Si", "Si", "Mo", "Mo", "Mo", "Mo", "Mo", "Si", "Si", "Si", "Si", "Si", "Si", "Si", "Si", "Si", "Si", "Mo", "Mo", "Mo", "Mo", "Mo", "Si", "Si", "Si", "Si", "Si"], "cartesian_positions_angstrom": [[2.675, 8.541, -15.336], [-0.006, 10.783, -15.286], [5.14, 6.339, -15.127], [1.307, 4.172, -15.097], [3.866, 1.973, -15.065], [2.723, 6.214, -14.278], [0.271, 8.213, -14.263], [4.121, 10.402, -14.257], [1.507, 1.441, -14.117], [5.313, 3.96, -14.172], [1.747, 10.084, -13.689], [1.038, 6.652, -12.924], [4.422, 8.28, -12.867], [5.974, 0.42, -12.779], [0.279, 5.146, -12.488], [3.38, 4.792, -12.439], [3.284, 0.709, -12.436], [1.687, 3.141, -12.346], [1.961, 8.014, -12.438], [4.479, 2.694, -12.289], [6.278, 0.035, -10.892], [4.755, 8.273, -10.906], [3.272, 5.435, -10.686], [3.13, 0.105, -10.718], [0.025, 5.492, -10.672], [1.669, 8.264, -10.699], [1.583, 2.772, -10.547], [4.786, 2.777, -10.506], [1.535, 10.166, -10.194], [4.729, 10.114, -10.195], [6.364, 7.369, -10.186], [3.275, 7.304, -10.071], [-0.0, 1.81, -10.021], [1.627, 4.624, -9.956], [4.856, 4.605, -9.925], [3.167, 1.875, -9.888], [1.568, 10.133, -8.205], [4.761, 10.117, -8.201], [6.37, 7.373, -8.192], [3.205, 7.348, -8.131], [0.0, 1.823, -8.073], [1.608, 4.616, -8.03], [4.806, 4.608, -8.009], [3.184, 1.842, -7.989], [1.59, 8.29, -7.534], [3.171, 11.014, -7.482], [4.792, 8.292, -7.498], [6.357, 11.019, -7.486], [0.016, 5.563, -7.432], [4.798, 2.754, -7.405], [3.205, 5.532, -7.411], [1.577, 2.762, -7.408], [-0.007, -0.012, -5.531], [3.182, 11.03, -5.527], [1.587, 2.764, -5.476], [6.384, 5.541, -5.494], [4.787, 2.761, -5.474], [3.193, 5.531, -5.481], [1.595, 8.287, -5.561], [4.786, 8.288, -5.541], [4.778, 10.12, -4.869], [1.589, 10.117, -4.874], [6.376, 1.828, -4.855], [4.791, 4.609, -4.854], [3.186, 1.831, -4.864], [1.595, 4.61, -4.852], [6.382, 7.379, -4.869], [3.188, 7.377, -4.872], [4.783, 10.125, -2.917], [1.594, 10.125, -2.917], [6.377, 1.841, -2.917], [4.783, 4.602, -2.917], [3.188, 1.841, -2.917], [1.594, 4.602, -2.917], [6.377, 7.363, -2.917], [3.188, 7.363, -2.917], [0.0, 0.0, -2.277], [3.188, 11.045, -2.277], [1.594, 2.761, -2.277], [6.377, 5.522, -2.277], [4.783, 2.761, -2.277], [3.188, 5.522, -2.277], [1.594, 8.284, -2.277], [4.783, 8.284, -2.277], [0.0, 0.0, -0.32], [3.188, 11.045, -0.32], [1.594, 2.761, -0.32], [6.377, 5.522, -0.32], [4.783, 2.761, -0.32], [3.188, 5.522, -0.32], [1.594, 8.284, -0.32], [4.783, 8.284, -0.32], [4.783, 10.125, 0.32], [1.594, 10.125, 0.32], [6.377, 1.841, 0.32], [4.783, 4.602, 0.32], [3.188, 1.841, 0.32], [1.594, 4.602, 0.32], [6.377, 7.363, 0.32], [3.188, 7.363, 0.32], [4.783, 10.125, 2.277], [1.594, 10.125, 2.277], [6.377, 1.841, 2.277], [4.783, 4.602, 2.277], [3.188, 1.841, 2.277], [1.594, 4.602, 2.277], [6.377, 7.363, 2.277], [3.188, 7.363, 2.277], [0.0, 0.0, 2.917], [3.188, 11.045, 2.917], [1.594, 2.761, 2.917], [6.377, 5.522, 2.917], [4.783, 2.761, 2.917], [3.188, 5.522, 2.917], [1.594, 8.284, 2.917], [4.783, 8.284, 2.917], [0.01, -0.0, 4.895], [3.211, 11.058, 4.875], [1.586, 2.724, 4.864], [6.386, 5.53, 4.846], [4.775, 2.744, 4.867], [3.164, 5.526, 4.832], [1.599, 8.316, 4.862], [4.784, 8.289, 4.858], [4.786, 10.123, 5.54], [1.631, 10.155, 5.547], [6.364, 1.839, 5.571], [4.767, 4.605, 5.428], [3.181, 1.839, 5.572], [1.593, 4.558, 5.469], [6.387, 7.381, 5.482], [3.184, 7.368, 5.477], [6.402, 7.378, 7.434], [3.176, 7.358, 7.405], [1.587, 4.509, 7.396], [4.803, 10.083, 7.501], [1.691, 10.168, 7.518], [-0.054, 1.823, 7.554], [3.172, 1.847, 7.544], [4.72, 2.863, 8.166], [0.017, 5.501, 7.897], [1.61, 8.306, 8.068], [3.145, 5.499, 7.98], [0.036, 10.986, 8.11], [4.782, 8.236, 8.106], [3.311, 0.036, 8.293], [1.553, 2.696, 8.268], [4.756, 4.661, 7.318], [-0.025, 5.189, 9.797], [2.726, 5.649, 9.874], [1.835, 8.431, 9.992], [6.449, 10.762, 10.044], [4.648, 7.819, 9.998], [5.063, 3.943, 10.291], [1.569, 2.815, 10.271], [3.758, 0.338, 10.221], [3.068, 7.279, 10.514], [1.526, 4.534, 10.588], [5.306, 0.917, 10.788], [5.63, 6.534, 10.818], [1.215, 9.788, 10.962], [5.01, 9.678, 11.806], [6.271, 2.86, 12.055], [2.28, 1.034, 11.715], [3.682, 5.266, 12.003], [1.082, 7.573, 12.132], [3.888, 2.7, 12.856], [0.055, 0.476, 12.945], [2.694, 9.34, 12.921], [1.303, 4.925, 12.932], [5.164, 7.071, 13.081], [4.044, 0.217, 13.711], [5.364, 4.557, 13.843], [1.562, 2.402, 13.857], [0.226, 9.091, 13.87], [2.759, 6.855, 13.894], [5.518, 2.063, 14.877], [1.725, -0.092, 14.819], [0.417, 6.497, 14.917], [2.968, 4.316, 14.85], [4.268, 8.73, 14.866], [0.612, 3.974, 15.847], [3.163, 1.8, 15.854], [1.89, 8.444, 15.834], [4.438, 6.199, 15.844], [5.702, 10.66, 15.833], [2.083, 5.842, 16.794], [4.626, 3.641, 16.82], [3.344, 10.324, 16.792], [5.913, 8.093, 16.786], [0.789, 1.461, 16.833], [4.806, 1.148, 17.848], [0.99, 10.009, 17.772], [6.091, 5.56, 17.775], [2.26, 3.356, 17.774], [3.538, 7.782, 17.768], [6.241, 3.087, 18.875], [2.418, 0.905, 18.857], [1.222, 7.432, 18.734], [3.679, 5.246, 18.745], [5.038, 9.703, 18.716]]}}], "notes_on_the_results": {"known_limit": "This design's search didn't favour stoichiometric faces.", "notes": ["in cell 1 the two interfaces together hold much more N than the semiconductor's formula gives, as the search could add and remove atoms; a real contact with less N to draw on could have another barrier", "the chemical potentials given are in the middle of the range that the two crystals allow; the search could add or remove atoms at those, as if from a reservoir, and the interface energy includes what that gained; had the two crystals been their only source, with pure elements left over, the same cells would give about 2.7 J/m², or less if those elements reacted in turn"]}, "run_times": ["structure search with the learned potential PET-MAD, 2 runs (198 to 201 atoms): 869 to 930 s each on 16 vCPUs (AMD EPYC).", "r²SCAN relaxation in our DFT code (201 atoms): 631 s on 16 vCPUs (AMD EPYC).", "r²SCAN single point in our DFT code (201 atoms): 560 s on 16 vCPUs (AMD EPYC)."]}